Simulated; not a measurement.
{"material": "amorphous SiO₂/largely crystalline HfO₂ with an oxide layer of 50% Ga and 50% V", "family": "dipole layers between amorphous silica and largely crystalline hafnia", "design": {"dopant": "V", "codopant": "Ga", "share": 50}, "added_cations_1e14_per_cm2": {"Ga": 3.63, "V": 3.63}, "method": "Learned potentials made this structure. NEP89 quenched the two films, and PET-MAD relaxed them, and then, with every mass set to 25 u, melted the middle of the stack at 5000 K, held it at 3200 K for 4.5 ps, cooled it to 1400 K in 9 ps and then to 100 K, and relaxed it. r²SCAN at 500 eV (PAW, Γ point, dipole correction) then relaxed it for up to 12 steps, towards 0.12 eV/Å. Atoms tagged 0 stayed where the potentials put them, and those tagged 2 moved as one body. The undoped stacks' and crystalline oxides' values were calculated beforehand in the DFT code, with the same PAW files. A threshold shift is the vacuum step of a blank, which is the same stack with a layer of HfO₂, less this stack's.", "check_against_measurements": "This method missed its check: for six elements, differences between mean shifts were 0.32 V off, where 0.25 was allowed and predicting no change gives 0.44. That supports a large change's direction, and not its size. The other quantities are unchecked. No measured shift was compared for Ga. No measured shift was compared for V.", "limits": "There is no silicon channel, gate metal or fixed charge, and the layer was put at the interface by hand. The potentials have no explicit long-range electrostatics. PET-MAD's energies favour large dipoles more than r²SCAN's do, so it probably exaggerates differences between layers. The slab's free faces can set its gap. The melt's height is fixed by an assumed volume for each oxide, which the added thickness mostly repeats.", "note": "This is one small glass. Its step scatters from glass to glass by 0.6 to 1.2 V, depending on the layer, so only the mean of many is a prediction. A state's shares are as the DFT code divides it among the atoms, and another division would give other shares.", "zero_of_the_shifts": "The blank only adds HfO₂ to HfO₂, which should shift nothing, yet its vacuum step lies 0.26 ± 0.05 V from that of the stack with no layer, for an unknown cause. So the zero of these shifts is unsure by about that much, and those from the blank were mostly more negative than the measured ones. This layer's mean shift is negative from the blank and positive from the stack with no layer, so the calculation doesn't show which way it moves a threshold.", "threshold_shift_of_all_cells_V": {"mean": -0.063, "standard_error": 0.073, "cells": 124, "mean_from_the_stack_with_no_layer": 0.216}, "r2SCAN": {"vacuum_step_hafnia_less_silica_eV": -2.133, "slab_gap_eV": 2.268, "highest_filled_state_shares": {"Si": 0.01, "O": 0.94, "Hf": 0.02, "V": 0.0, "Ga": 0.02}, "lowest_empty_state_shares": {"Si": 0.0, "O": 0.26, "Hf": 0.03, "V": 0.7, "Ga": 0.0}, "threshold_shift_V": 0.528, "largest_force_left_eV_per_angstrom": 0.068, "dopants": {"Ga": {"effective_coordination_number": 4.28, "oxygen_bond_angstrom": 1.889, "share_of_its_oxygens_on_Si": 0.26, "share_of_its_oxygens_on_Hf": 0.79}, "V": {"effective_coordination_number": 4.21, "oxygen_bond_angstrom": 1.745, "share_of_its_oxygens_on_Si": 0.18, "share_of_its_oxygens_on_Hf": 0.76}}, "Si_O_Si_bridges": 42, "oxygens_on_one_Si": 12, "O_O_bonds": 0}, "structure_from_the_learned_potentials": {"cell_angstrom": [10.5, 10.5, 30.0], "elements": "Si Si O O Si O O Si O Si Si Si O O O O Si Si O O O O Si O O O O O Si O Si O O O O O Si O Si O Si O O O O O O O O O Si O Si Si Si Si O Si O O O O O Si Si O O O O O O Si O Hf O Hf O O O O O O O O O Hf O Hf Hf O O O O O O Hf Hf O Hf Hf O O O O O O Hf Hf O Hf Hf Hf O O Hf O Hf O O Hf O Hf O O Hf Hf O Hf O O O O O O Hf O O O O Hf O Hf O O V O O Ga O O O O O O O Ga O Ga O O V V O O O O Ga V", "tags": "011000010001101000101101010110100101011010111000000101110001111011010101222121111121211212211212111121122221112122212222222212112221112211221111111111111111111111111111", "positions_angstrom": [[4.136, 7.156, 6.661], [6.718, 9.25, 12.042], [7.39, 3.44, 14.679], [8.192, 3.64, 8.979], [0.783, 10.255, 6.313], [3.46, 0.611, 9.345], [5.888, 6.121, 8.879], [3.649, 6.427, 11.916], [10.328, 5.417, 8.258], [1.398, 2.364, 6.806], [1.23, 7.497, 6.232], [5.434, 7.558, 14.026], [7.425, 8.136, 11.054], [1.045, 3.868, 6.382], [2.585, 2.863, 10.346], [9.166, 0.664, 9.178], [3.33, 0.616, 7.738], [4.938, 7.411, 9.276], [4.279, 6.424, 13.505], [4.761, 0.127, 7.198], [5.176, 1.944, 13.414], [9.842, 2.996, 13.754], [5.347, 4.935, 7.857], [3.472, 0.811, 11.83], [4.253, 4.158, 8.767], [5.448, 8.587, 12.79], [7.31, 9.97, 7.414], [1.069, 6.314, 10.321], [8.76, 7.234, 10.838], [4.71, 5.647, 6.542], [8.684, 3.956, 10.516], [0.608, 2.029, 8.187], [0.932, 1.259, 5.677], [1.014, 0.825, 10.494], [3.703, 7.352, 8.22], [3.787, 4.927, 11.35], [5.804, 9.42, 7.482], [5.121, 2.626, 10.852], [3.137, 1.109, 17.447], [8.168, 1.87, 7.032], [10.408, 1.655, 9.613], [9.794, 10.191, 6.909], [7.919, 3.474, 11.894], [6.125, 0.186, 11.528], [9.187, 5.341, 15.511], [0.265, 6.257, 5.789], [1.03, 7.616, 7.861], [5.348, 8.243, 6.414], [2.071, 10.156, 7.331], [5.714, 8.797, 8.986], [7.937, 3.423, 7.406], [10.013, 2.982, 10.477], [8.584, 0.428, 7.656], [2.581, 1.244, 10.553], [3.984, 3.677, 10.313], [0.727, 6.549, 11.909], [6.418, 3.913, 7.229], [10.377, 4.962, 6.695], [2.784, 7.264, 5.804], [4.378, 7.337, 10.793], [9.925, 7.548, 11.96], [8.629, 5.592, 10.718], [4.961, 3.631, 16.136], [0.256, 6.779, 9.026], [5.024, 1.373, 11.942], [6.81, 6.749, 14.138], [2.973, 2.084, 7.108], [9.447, 7.655, 9.424], [0.846, 8.879, 5.462], [0.33, 5.29, 12.772], [8.918, 4.305, 6.451], [8.296, 2.933, 13.397], [3.612, 0.327, 24.474], [10.231, 7.324, 23.011], [6.098, 2.075, 22.711], [8.597, 6.006, 20.363], [6.095, 5.574, 22.718], [4.114, 6.114, 16.404], [7.398, 8.998, 15.739], [9.27, 5.618, 18.431], [1.887, 1.925, 16.722], [10.258, 0.489, 17.814], [0.846, 9.073, 22.718], [10.142, 4.062, 20.834], [0.844, 5.575, 22.724], [0.456, 4.417, 14.541], [7.235, 1.706, 20.039], [2.318, 2.075, 24.103], [8.927, 9.487, 17.17], [8.86, 3.823, 24.479], [8.821, 2.08, 22.515], [4.913, 8.62, 18.226], [10.213, 8.515, 18.464], [3.574, 2.082, 22.519], [4.983, 10.494, 20.754], [10.231, 3.824, 23.008], [5.629, 9.651, 16.575], [0.997, 2.337, 19.194], [8.515, 4.282, 17.124], [9.252, 2.208, 20.304], [6.096, 9.074, 22.715], [9.429, 7.755, 16.239], [10.435, 3.531, 16.564], [3.572, 9.072, 22.522], [3.609, 3.824, 24.477], [8.818, 5.574, 22.522], [2.317, 5.573, 24.107], [0.51, 6.871, 17.245], [1.268, 6.166, 15.514], [6.142, 8.965, 19.876], [2.317, 9.073, 24.106], [0.902, 9.918, 19.378], [8.86, 0.327, 24.469], [8.858, 7.324, 24.481], [7.566, 9.073, 24.103], [7.431, 7.516, 20.229], [10.234, 0.325, 23.002], [6.419, 3.823, 24.528], [3.569, 5.574, 22.521], [7.568, 2.075, 24.099], [3.609, 7.324, 24.476], [4.984, 0.325, 23.004], [6.421, 0.326, 24.529], [1.169, 3.823, 24.535], [1.216, 5.346, 20.533], [7.566, 5.573, 24.106], [2.245, 0.334, 20.768], [3.104, 2.155, 20.432], [1.171, 0.325, 24.529], [1.168, 7.326, 24.538], [6.418, 7.325, 24.531], [9.076, 2.71, 18.372], [10.054, 0.441, 20.683], [10.31, 6.89, 20.873], [4.98, 3.824, 23.003], [8.82, 9.07, 22.52], [4.969, 3.297, 20.694], [6.611, 3.633, 18.086], [0.846, 2.076, 22.715], [4.981, 7.322, 23.005], [4.708, 5.429, 18.649], [3.436, 7.176, 18.503], [4.677, 7.736, 20.614], [7.542, 4.208, 20.518], [5.331, 5.02, 17.104], [4.251, 0.595, 16.432], [2.216, 7.05, 12.365], [3.013, 5.699, 14.988], [4.867, 8.345, 15.302], [9.362, 0.082, 15.394], [6.911, 5.778, 16.776], [2.412, 4.124, 14.408], [7.878, 9.373, 13.19], [6.627, 0.81, 15.566], [2.167, 7.882, 17.215], [5.834, 2.45, 14.988], [2.379, 10.388, 18.17], [3.433, 9.336, 20.732], [2.202, 8.273, 19.859], [7.976, 1.321, 13.393], [6.426, 3.171, 19.77], [0.395, 2.155, 17.619], [7.198, 9.745, 18.223], [1.718, 5.82, 18.695], [3.799, 2.06, 18.582], [2.322, 3.851, 20.918], [8.033, 6.82, 15.438], [7.942, 0.022, 14.521]]}, "structure_after_r2SCAN": {"cell_angstrom": [10.5, 10.5, 30.0], "elements": "Si Si O O Si O O Si O Si Si Si O O O O Si Si O O O O Si O O O O O Si O Si O O O O O Si O Si O Si O O O O O O O O O Si O Si Si Si Si O Si O O O O O Si Si O O O O O O Si O Hf O Hf O O O O O O O O O Hf O Hf Hf O O O O O O Hf Hf O Hf Hf O O O O O O Hf Hf O Hf Hf Hf O O Hf O Hf O O Hf O Hf O O Hf Hf O Hf O O O O O O Hf O O O O Hf O Hf O O V O O Ga O O O O O O O Ga O Ga O O V V O O O O Ga V", "tags": "011000010001101000101101010110100101011010111000000101110001111011010101222121111121211212211212111121122221112122212222222212112221112211221111111111111111111111111111", "positions_angstrom": [[4.136, 7.156, 6.661], [6.784, 9.17, 11.928], [7.834, 3.089, 14.753], [8.192, 3.64, 8.979], [0.783, 10.255, 6.313], [3.46, 0.611, 9.345], [5.888, 6.121, 8.879], [3.743, 6.424, 11.896], [10.328, 5.417, 8.258], [1.398, 2.364, 6.806], [1.23, 7.497, 6.232], [5.712, 7.405, 13.96], [7.4, 7.975, 10.985], [1.045, 3.868, 6.382], [2.636, 2.854, 10.404], [9.166, 0.664, 9.178], [3.33, 0.616, 7.738], [4.938, 7.411, 9.276], [4.487, 6.358, 13.424], [4.761, 0.127, 7.198], [5.536, 1.76, 13.356], [10.164, 2.758, 13.451], [5.347, 4.935, 7.857], [3.568, 0.808, 11.842], [4.253, 4.158, 8.767], [5.602, 8.566, 12.844], [7.31, 9.97, 7.414], [1.182, 6.391, 10.262], [8.79, 7.14, 10.861], [4.71, 5.647, 6.542], [8.723, 3.898, 10.507], [0.608, 2.029, 8.187], [0.932, 1.259, 5.677], [1.056, 0.809, 10.508], [3.703, 7.352, 8.22], [3.873, 4.942, 11.305], [5.804, 9.42, 7.482], [5.188, 2.61, 10.846], [3.75, 0.971, 17.054], [8.168, 1.87, 7.032], [10.442, 1.616, 9.607], [9.794, 10.191, 6.909], [8.012, 3.4, 11.917], [6.191, 0.087, 11.391], [9.592, 5.111, 15.096], [0.265, 6.257, 5.789], [1.03, 7.616, 7.861], [5.348, 8.243, 6.414], [2.071, 10.156, 7.331], [5.714, 8.797, 8.986], [7.937, 3.423, 7.406], [10.057, 2.953, 10.448], [8.584, 0.428, 7.656], [2.626, 1.234, 10.584], [4.036, 3.66, 10.314], [0.846, 6.516, 11.848], [6.418, 3.913, 7.229], [10.377, 4.962, 6.695], [2.784, 7.264, 5.804], [4.426, 7.39, 10.804], [9.973, 7.416, 11.992], [8.672, 5.519, 10.724], [5.34, 3.38, 15.984], [0.256, 6.779, 9.026], [5.148, 1.31, 11.887], [7.088, 6.581, 13.926], [2.973, 2.084, 7.108], [9.463, 7.634, 9.47], [0.846, 8.879, 5.462], [0.55, 5.129, 12.533], [8.918, 4.305, 6.451], [8.584, 2.738, 13.303], [4.373, 0.116, 24.128], [10.993, 7.114, 22.664], [6.859, 1.864, 22.364], [9.411, 5.728, 19.976], [6.857, 5.364, 22.372], [4.584, 5.804, 16.128], [7.913, 8.688, 15.516], [9.899, 5.321, 18.002], [2.489, 1.792, 16.379], [10.918, 0.215, 17.394], [1.608, 8.862, 22.372], [10.95, 3.889, 20.485], [1.605, 5.365, 22.378], [0.879, 4.119, 14.172], [8.005, 1.405, 19.709], [3.08, 1.865, 23.756], [9.542, 9.213, 16.848], [9.622, 3.613, 24.133], [9.582, 1.87, 22.169], [5.516, 8.458, 18.104], [10.823, 8.292, 18.161], [4.335, 1.871, 22.172], [5.692, 10.317, 20.445], [10.993, 3.614, 22.661], [6.258, 9.452, 16.452], [1.533, 2.062, 18.817], [8.984, 3.947, 16.643], [10.046, 2.025, 19.942], [6.858, 8.863, 22.369], [9.963, 7.47, 15.923], [10.867, 3.163, 16.079], [4.334, 8.862, 22.176], [4.371, 3.614, 24.131], [9.58, 5.363, 22.176], [3.079, 5.363, 23.761], [0.974, 6.56, 16.976], [1.748, 5.663, 15.377], [6.912, 8.692, 19.688], [3.079, 8.862, 23.76], [1.616, 9.696, 18.978], [9.622, 0.117, 24.123], [9.62, 7.114, 24.134], [8.328, 8.862, 23.757], [8.205, 7.216, 19.889], [10.996, 0.114, 22.656], [7.18, 3.613, 24.182], [4.33, 5.363, 22.174], [8.33, 1.865, 23.753], [4.37, 7.113, 24.129], [5.746, 0.115, 22.658], [7.183, 0.116, 24.182], [1.93, 3.612, 24.188], [2.097, 5.162, 20.252], [8.328, 5.363, 23.759], [2.992, 0.072, 20.347], [3.918, 1.858, 20.108], [1.933, 0.115, 24.182], [1.93, 7.116, 24.192], [7.18, 7.114, 24.185], [9.69, 2.462, 18.009], [10.806, 0.222, 20.326], [11.091, 6.65, 20.511], [5.742, 3.614, 22.657], [9.582, 8.86, 22.174], [5.752, 3.046, 20.354], [7.187, 3.358, 17.769], [1.608, 1.866, 22.369], [5.743, 7.112, 22.658], [5.298, 5.284, 18.386], [3.97, 7.017, 17.906], [5.509, 7.516, 20.487], [8.363, 3.9, 20.165], [5.867, 4.761, 16.887], [4.946, 0.548, 16.042], [2.311, 7.02, 12.381], [3.476, 5.248, 14.778], [5.322, 8.121, 15.35], [9.916, -0.254, 15.005], [7.414, 5.53, 16.491], [2.84, 3.812, 13.948], [8.071, 9.229, 12.95], [7.299, 0.555, 15.47], [2.602, 7.677, 16.769], [6.154, 2.027, 15.009], [3.059, 10.171, 17.7], [4.196, 9.068, 20.365], [2.949, 8.05, 19.467], [8.3, 1.13, 13.173], [7.208, 2.87, 19.457], [0.936, 1.9, 17.225], [7.861, 9.485, 17.967], [2.382, 5.637, 18.366], [4.438, 1.853, 18.218], [3.076, 3.547, 20.479], [8.458, 6.632, 15.122], [8.422, -0.191, 14.262]]}, "run_times": ["melt and quench of 2 cells with the learned potential PET-MAD, 64 runs (168 atoms): 2,579 to 6,578 s each on 4 vCPUs (AMD EPYC, Intel Xeon).", "r²SCAN relaxation, 128 runs (168 atoms): 126 to 1,663 s each on 16 vCPUs (AMD EPYC, Intel Xeon).", "HSE06 single point, 4 runs (168 atoms): 616 to 1,709 s each on 16 vCPUs (AMD EPYC, Intel Xeon)."]}